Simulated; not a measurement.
{"formula": "Y2Si2O7", "space_group": "P2_1/c", "property": "point defect", "of": {"defect": "Mg on Y's site"}, "method": {"name": "r²SCAN supercell at one k-point, searched from several starting structures in PBEsol, corrected for its size, and set against HSE06's band edges", "program": "VASP 6.6.1, with our DFT code for the band edges and the permittivity, and pydefect 0.10.1 for the correction", "known_error": "Twenty-four acceptors' levels were 0.26 eV from measured ones on average, and mostly too deep, and localised holes were up to 0.8 eV too deep; formation energies were 0.5 eV off for Schottky and Frenkel pairs, nearly all in halides, and a like calculation of neutral oxygen vacancies was 0.8 eV off."}, "notes": ["Charges from +1 to −1 were calculated, in a supercell of 88 atoms whose images lie 10.4 Å apart. There, at one mean-value k-point, away from Γ, VASP relaxed eight defect structures with PBEsol, and then, with r²SCAN, the best at each charge that the defect held. A relaxation stops, often at its first step in the second functional, once it is predicted to gain under 4 meV more in the first or 8 meV in the second, and that gain is counted. One that runs out of steps may have up to 50 meV left. The size correction (after Kumagai and Oba) uses a static permittivity of 8.5 to 10.3 by axis.", "The remaining notes are on the crystal's structure and ground state.", "The gap in r²SCAN is typically 20 to 30% too narrow, by our tests."], "caution": "Some of these results are doubtful; see the notes after them.", "structure": {"cell": {"a": 4.701, "b": 10.852, "c": 5.595, "beta": 96.09}, "sites": [["Y", "4e", 0.388, 0.1507, 0.5927], ["Si", "4e", 0.1405, 0.6118, 0.3566], ["O", "2a", 0, 0, 0], ["O", "4e", 0.1178, 0.2019, 0.2512], ["O", "4e", 0.2946, 0.5513, 0.135], ["O", "4e", 0.3771, 0.6823, 0.5399]], "relaxed_in": "r²SCAN", "starting_structure": "a calculated one from the Materials Project"}, "values": {"host_band_gap_eV": 6.73, "stable_charges": [0, -1], "further_charges_may_be_stable": true, "transition_levels": [{"charges": "0/-1", "above_valence_band_eV": 1.7, "below_conduction_band_eV": 5.03, "kind": "hole localised at the defect"}], "formation_energy_with_fermi_level_at_valence_band_top_eV": {"0": 1.81, "-1": 3.51}, "formation_energy_with_fermi_level_in_mid_gap_eV": 0.15, "growth_for_these_energies": {"favours_the_defect": "most", "chemical_potentials_from_elements_at_0_K_eV": {"Mg": -5.11, "Y": -8.49}, "in_equilibrium_with": ["O₂ gas at 1000 K and 1 bar", "solid MgSiO₃ from the Materials Project"]}, "unpaired_electrons": {"0": 1, "-1": 0}, "capture_of_a_carrier": {"charge_before": 0, "captures": "electron", "zero_phonon_line_eV": 5.03, "relaxation_energy_eV": 1.44, "mean_phonon_energy_meV": 73, "huang_rhys_factor": 19.6, "classical_barrier_to_nonradiative_capture_eV": 2.23, "emission_peak_if_radiative_eV": 3.59, "emission_width_at_300_K_eV": 0.81}}, "ground_state": {"method": "r²SCAN", "program": "our DFT code", "energy_above_hull_meV_per_atom": 0, "magnetic_order": "none"}, "notes_on_the_results": {"notes": ["Aligned by the mean electrostatic potential, HSE06's valence-band top lies 0.81 eV below r²SCAN's, and its conduction-band bottom 0.30 eV above r²SCAN's, whose gap is 5.61 eV with the supercell's settings. Unless it is said below, a deep level stays put while those edges move, so its depth changes by that edge's shift.", "At the level (0/−1) the hole is localised on a single O (one with 1 Mg, 1 Si and 1 Y neighbours). Its energy is taken from the orbital that it empties, in the distorted cell with that orbital filled, since r²SCAN would spread it out, and moves with the valence-band top from r²SCAN to HSE06. It isn't known whether the defect can turn positive, since no starting structure put a second hole into the first one's distortion.", "At a charge of −1, it has 6 O at 2.13 to 2.27 Å, where Y had 6 O at 2.25 to 2.33 Å. At a charge of 0 the defect has the localised hole. 81% of its orbital is on one O, with 6% on another O nearby. The first O's bond to Si, of 1.61 Å, lengthens by 0.08 Å, its bond to Mg, of 2.13 Å, lengthens by 0.12 Å, and its bond to Y, of 2.26 Å, lengthens by 0.27 Å.", "At a charge of 0 the defect can capture an electron from the conduction-band bottom, which frees 5.03 eV. The atoms then move, by 2.7 amu^½ Å in mass-weighted distance, and give 1.44 eV to phonons, so the emission peaks at 3.59 eV. Of that relaxation, 0.39 eV is the correction for the cell's size, mostly for the ions' polarisation beyond it. The motion and its forces are only those within the cell. By the forces that set off that motion, the phonons' mean energy is 73 meV, and so the Huang–Rhys factor is 20. That makes the band 0.77 eV wide at half its height in the cold, and 0.81 eV at 300 K. The two states' parabolas cross 2.2 eV up, which is the classical barrier to capture without light. Any error in HSE06's gap passes into these energies. Stiff modes rule the phonons' mean energy, so the Huang–Rhys factor is a lower bound. In our tests in GaN, this method's emission peaks were 0.15 to 0.9 eV too low.", "By this method a hole also traps itself in the perfect crystal, by 0.80 eV, so no more than the rest of its depth binds it to the defect.", "With the Fermi level at the valence-band top, the formation energy is 3.91 eV at a charge of +1. By these runs that charge is never stable, and in a larger cell the defect may not keep it.", "O₂ is taken as no richer than at 1000 K and 1 bar, and all else is at 0 K. With the Fermi level less than 3.22 eV below the conduction-band bottom its energy is below zero, so it would form until it had pushed the Fermi level back.", "Only the nearest neighbours are listed, so longer bonds may be left out. HSE06 often makes so wide a gap too narrow, by a few tenths of an eV or, in the widest, by over 2 eV, so levels may lie further from one edge or both than is given, and one just inside the true gap may be missed. The edges' error also passes into the formation energies of charged states, and of those with a shallow or localised carrier.", "Another form of this crystal is 1 meV per atom lower, so this one may be unstable to a distortion that this supercell can't hold."]}, "run_times": {"this_property": ["Our DFT code, r²SCAN single point (22 atoms, 40 k-points): 12 s on 4 vCPUs (Intel Xeon 6975P-C).", "Our DFT code, HSE06 single point with band energies (22 atoms, 20 k-points, bands at 3 k-points): 71 s on 16 vCPUs (AMD EPYC).", "Our DFT code, r²SCAN single point with band energies (22 atoms, 72 k-points, bands at 4 k-points): 15 s on 4 vCPUs (AMD EPYC).", "Our DFT code, r²SCAN DFPT Γ-point phonons, permittivity and Born charges with their ground state (22 atoms, 40 k-points, further k-points of its own for the field's response): 2.4 min on 4 vCPUs (Intel Xeon 6975P-C).", "pydefect, finite-size charge corrections, 16 runs: 2 to 4 s each on 4 vCPUs (AMD EPYC), summing to 48 s.", "Its runs, timed or not, include those on the perfect crystal, and any on an element, but not those behind its hull of competing phases."]}}